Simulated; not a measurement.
{"formula": "Ba2EuO4", "space_group": "I4/mmm", "property": "band gap", "method": {"name": "HSE06, without phonons or spin–orbit coupling", "program": "dft", "known_error": "In our tests HSE06 and r²SCAN disagreed on which magnets are half-metals, as on Co₂MnSi and Co₂FeSi, and we have no test of one spin's gap against measurement."}, "notes": ["HSE06 exaggerates a metal's splitting of the spins, and can make a half-metal of one that really has no such gap, or no moments.", "The calculation keeps the crystal's symmetry, so it could miss a gap that needs orbitals or charges to order, or atoms to pair.", "The remaining notes are on the crystal's structure and ground state.", "r²SCAN puts Eu's filled 4f levels too high, which narrows the gap of a compound of divalent Eu or closes it, and its volume can be 5% too small. It also binds trivalent Eu too weakly, by about 0.6 eV for each Eu atom beyond its usual error, in our test against measurement.", "Without a U, r²SCAN can turn an insulating oxide or halide with moments into a metal.", "r²SCAN can choose the wrong magnetic order in a metal."], "caution": "Some of these results are doubtful; see the notes after them.", "values": {"band_gap_eV": 0.0, "gap_of_one_spin_eV": 4.97}, "structure": {"cell": {"a": 4.389, "c": 13.392}, "sites": [["Ba", "4e", 0, 0, 0.3548], ["Eu", "2a", 0, 0, 0], ["O", "4c", 0, 0.5, 0], ["O", "4e", 0, 0, 0.1658]], "relaxed_in": "r²SCAN", "starting_structure": "a calculated one from the Alexandria database"}, "ground_state": {"method": "r²SCAN", "program": "dft", "energy_above_hull_meV_per_atom": 16, "band_gap_eV": 0.0, "magnetic_order": "ferromagnetic", "kind_of_order_is_decided_in_this_method": false}, "notes_on_the_results": {"notes": ["It is a half-metal in HSE06: the minority spin has a gap of 4.97 eV, with the Fermi level about 1.3 eV above the gap's lower edge.", "HSE06's state is the lower of two that were found with the d or f orbitals filled differently, by 20 meV per atom.", "In r²SCAN it is a half-metal too.", "The remaining notes are on the crystal's structure and ground state.", "Its Eu has a moment of about 6 μB, which marks it as trivalent, or nearly so. The real trivalent ion has no moment in its ground state, since its orbital moment, which is left out here, cancels its spin. r²SCAN also puts its one empty majority-spin 4f level at or just above the Fermi level, which closes any real gap or makes it far too narrow.", "The magnetic order is undecided, since the lowest states are too close to rank with confidence."]}, "run_times": {"this_property": ["HSE06 single point with band energies (7 atoms, 147 k-points, bands at 6 k-points, spin-polarised): 3.6 min on 16 vCPUs (Intel Xeon).", "PBEsol+U single point (7 atoms, 32 k-points, spin-polarised): 13 s on 4 vCPUs (Intel Xeon).", "PBEsol+U search for the lowest filling of the orbitals (7 atoms, 32 k-points, spin-polarised, light settings): 2.1 min on 4 vCPUs (Intel Xeon).", "PBEsol+U single point (7 atoms, 32 k-points, spin-polarised): 8 s on 4 vCPUs (Intel Xeon).", "HSE06 single point with band energies (7 atoms, 147 k-points, bands at 6 k-points, spin-polarised): 87 s on 16 vCPUs (Intel Xeon).", "Together these used 91 vCPU-minutes."]}}